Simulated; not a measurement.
{"fragment": "SiFCH3", "formula": "SiCH3F", "face": "W(110)", "about": "Part of a network of reactions for the thermal atomic layer deposition of W on itself. The slab was cut from the crystal at rev-vdW-DF2's lattice (a = 3.172 Å), and is 6.7 Å thick, with its lowest 50% of atoms held. In rev-vdW-DF2's tests of this slab with Cl, CO and an adatom, a finer k-mesh than the energies' moved an energy of adsorption by up to 0.04 eV (2.1%), a wider cell (where the site was the same) by 0.010 eV (0.5%), and more held layers by 0.02 eV (0.8%), where the percentages are of those energies' mean size.", "method": "Plane-wave PAW DFT. rev-vdW-DF2 made the structures and vibrations, from starts that learned potentials proposed, and r²SCAN+rVV10, optB88-vdW and RPBE are single points on those structures. optB88-vdW is close kin to rev-vdW-DF2, so their agreement shows little, and RPBE has no dispersion, so it binds large fragments too weakly. A star marks what is adsorbed. Each fragment is alone in its cell on a clean face, where a film that grows is crowded and rough. Energies are electronic, with no zero-point energy unless they say so. The slab is W64, with its lowest 32 atoms held, in a cell of 1.14 nm² by 25 Å, with a dipole correction. Its k-mesh is 3×3 for structures and 3×3 for energies, which are extrapolated from a Gaussian smearing of 0.2 eV. Each energy had a search for lower electronic states. rev-vdW-DF2's also tested for a magnet, and the other methods have spin only where it found one. Free molecules and solids were relaxed in rev-vdW-DF2 too, in cells and meshes of their own, and each method has one cutoff for them and the slab. Atoms count as bonded within 1.22 times the sum of their covalent radii plus 0.1 Å, and hollows of different stacking aren't told apart. Wavenumbers are with the slab held still, so by the reduced mass the stretch of a bond to one of its atoms is too low, by up to about half where that atom is much the lighter.", "search": "The learned potential PET-MAD relaxed 112 starts, which were made by docking it at random sites. It then tried 64 changes to the lowest. Another learned potential relaxed 144 more starts. DFT relaxed 3 of the proposed structures.", "known_errors": ["Against 9 binding energies of H, O and small molecules on Ru, Rh and Ir, derived from measurements, the mean absolute error was 0.33 eV (29% of the mean size) in rev-vdW-DF2, 0.49 (43%) in r²SCAN+rVV10, 0.33 (29%) in optB88-vdW and 0.29 (25%) in RPBE. In rev-vdW-DF2, all of them were too strong. RPBE's error is mostly that of NH₃ and two alkanes, which it binds too weakly or not at all. In rev-vdW-DF2, 7 differences between them of over 0.2 eV (0.61 on average) were 25% off, and 100% had the right sign. So rev-vdW-DF2 missed our pass mark (0.2 eV and 25%, with differences under 50% off and 85% right in sign). Trends between faces are barely tested. No measured case had a halogen, a precursor or a large ligand, or was on Mo or a compound.", "A random 75 early fragments were searched again, about three times as hard and from another seed. In rev-vdW-DF2 that found a state over 0.1 eV lower (3% of a mean formation energy) in 6 of them, by at most 0.8 eV. The larger ones among them had had about 50 to 65 starts on PET-MAD, where later ones have 112."], "first_starts_that_became_something_else_on_PET-MAD": {"SiCH3* + F*": 5}, "formation_energy_eV": {"reaction": "CH4(g) + SiH4(g) + HF(g) → SiFCH3* + 3 H2(g)", "rev-vdW-DF2": -2.25, "r²SCAN+rVV10": -2.5, "optB88-vdW": -2.22, "RPBE": -1.49, "range": "1.01 eV, 48% of their mean size (0.28 eV without RPBE)", "signs": "agree"}, "in_rev-vdW-DF2": {"bonded": "Si to 4 W; F to 1 W", "bonds_to_the_slab_Å": {"Si5–W(s)": [2.54, 2.54, 2.75, 3.1], "F6–W(s)": [2.29]}, "own_bonds_Å": {"C1–H2": 1.1, "C1–H3": 1.1, "C1–H4": 1.1, "C1–Si5": 1.88, "Si5–F6": 1.78}, "bader_charge_e": -0.34, "bader_charges_e": {"C1": -0.7, "H2": 0.03, "H3": 0.02, "H4": 0.03, "Si5": 1.12, "F6": -0.85}, "work_function_eV": {"clean": 5.02, "with_it": 4.83}, "d_band_centre_of_the_bonded_atoms_when_clean_eV": 0.0, "largest_move_of_a_slab_atom_Å": 0.1, "wavenumbers_cm-1": "76 84 128 144 156 189 216 311 491 695 720 768 1216 1389 1392 2941 3022 3030", "poses_and_their_eV_above_it_on_the_structures_mesh": [["Si to 4 W; F to 1 W", 0.0], ["Si to 3 W; F to 1 W", 0.05], ["Si to 3 W", 0.08]], "structure_Å": "C1 0.00 0.00 3.65; H2 0.24 0.92 4.20; H3 0.90 -0.63 3.59; H4 -0.79 -0.54 4.19; Si5 -0.59 0.42 1.91; F6 -1.99 1.41 2.35; W(s) 1.43 -1.01 0.04; W(s) 0.56 1.63 0.01; W(s) -1.34 -1.07 0.00; W(s) -2.26 1.60 0.09"}, "run_times": ["a search for a fragment's poses with the learned potential PET-MAD (70 atoms): 400 s on 16 vCPUs (AMD EPYC).", "relaxations with a learned potential, and not DFT (70 atoms): 17 s on one shared H100.", "rev-vdW-DF2 relaxation of a slab, 4 runs (64 to 70 atoms): 78 to 417 s each on 16 vCPUs (AMD EPYC, Intel Xeon).", "rev-vdW-DF2 single point on a slab, with a search for lower electronic states, 4 runs (64 to 70 atoms): 122 to 639 s each on 16 vCPUs (AMD EPYC, Intel Xeon).", "r²SCAN+rVV10 single point on a slab, with a search for lower electronic states, 2 runs (64 to 70 atoms): 151 to 318 s each on 16 vCPUs (AMD EPYC).", "optB88-vdW single point on a slab, with a search for lower electronic states, 2 runs (64 to 70 atoms): 45 to 84 s each on 16 vCPUs (AMD EPYC).", "RPBE single point on a slab, with a search for lower electronic states, 2 runs (64 to 70 atoms): 29 to 84 s each on 16 vCPUs (AMD EPYC).", "rev-vdW-DF2 force constants of an adsorbate by finite differences in the DFT code (70 atoms): 2,928 s on 16 vCPUs (Intel Xeon)."]}